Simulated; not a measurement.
{"formula": "SeS", "space_group": "C2", "property": "Raman spectrum", "method": {"name": "harmonic modes at Γ, from force constants by displacements in r²SCAN+rVV10, and Born charges and Raman tensors by perturbation theory in r²SCAN, with Placzek's formula for a powder's areas at 532 nm and 300 K, off resonance", "program": "The DFT code, with our own scripts for the modes, their symmetries and their areas", "known_error": "In our tests on 40 insulators, half of 110 measured Raman lines were met within 1.4%, and nine in ten within 7%; the line of largest area was the one that is measured strongest in 8 of 10 crystals (whose spectra we took from memory), and no efficiency was set against a measured one."}, "notes": ["Strongest means of largest area. Widths aren't calculated, and a narrow line may stand taller.", "Only a few kinds of bond are examined in naming a mode's motion, so it may also stretch others.", "Polar modes are given at their transverse frequencies, with only the Raman area that is scattered within about 15 cm⁻¹ of those. Their longitudinal and oblique waves scatter at other frequencies, and are left out of the lines, the total and the shares.", "Wavevectors q are in the reciprocal axes of the conventional cell. After ≡ comes the shortest equivalent one.", "The remaining notes are on the crystal's structure and ground state.", "The gap in r²SCAN+rVV10 is typically 20 to 30% too narrow, by our tests."], "caution": "Some of these results are doubtful; see the notes after them.", "structure": {"cell": {"a": 5.407, "b": 8.288, "c": 4.858, "beta": 94.71}, "sites": [["Se", "4c", 0.1917, 0, 0.4232], ["S", "4c", 0.171, 0.7974, 0.0883]], "relaxed_in": "r²SCAN+rVV10", "starting_structure": "a calculated one from the Alexandria database"}, "values": {"lines_allowed_by_symmetry": 9, "strongest_line_cm-1": 244, "strongest_line_percent_of_area": 35, "strongest_line_efficiency_1e-9_per_cm_per_sr": 15000, "total_efficiency_1e-9_per_cm_per_sr": 42000, "lines": [{"frequency_cm-1": 64, "symmetry": "B", "area_percent_of_strongest": 2, "kinetic_energy_and_motion": "Se 59%, S 41%"}, {"frequency_cm-1": 99, "symmetry": "A", "area_percent_of_strongest": 17, "kinetic_energy_and_motion": "Se 84%, S 16%"}, {"frequency_cm-1": 140, "symmetry": "B", "area_percent_of_strongest": 12, "kinetic_energy_and_motion": "S 54%, Se 46%"}, {"frequency_cm-1": 195, "symmetry": "A", "area_percent_of_strongest": 21, "kinetic_energy_and_motion": "S 76%, Se 24%; turns S₂ groups"}, {"frequency_cm-1": 211, "symmetry": "B", "area_percent_of_strongest": 25, "kinetic_energy_and_motion": "S 64%, Se 36%"}, {"frequency_cm-1": 244, "symmetry": "A", "area_percent_of_strongest": 100, "kinetic_energy_and_motion": "S 68%, Se 32%; stretches Se–S"}, {"frequency_cm-1": 297, "symmetry": "A", "area_percent_of_strongest": 67, "kinetic_energy_and_motion": "Se 88%; stretches Se–Se"}, {"frequency_cm-1": 298, "symmetry": "B", "area_percent_of_strongest": 30, "kinetic_energy_and_motion": "S 83%, Se 17%; turns S₂ groups"}, {"frequency_cm-1": 539, "symmetry": "A", "area_percent_of_strongest": 10, "kinetic_energy_and_motion": "S 100%; stretches S–S"}], "optical_modes_by_where_symmetry_allows_them": {"Raman and infrared": "5A + 4B"}, "mean_electronic_permittivity": 6.64}, "ground_state": {"method": "r²SCAN+rVV10", "program": "dft", "energy_above_hull_meV_per_atom": 46, "magnetic_order": "none"}, "notes_on_the_results": {"notes": ["The line at 297 cm⁻¹ is 67% as strong as the strongest, so the calculation's error could make them change places.", "In the vibration at 244 cm⁻¹, with the largest move of an atom taken as 0.1 Å, the first-order changes of length include +0.02 Å for S–S (1.97 Å long), +0.06 Å for Se–Se (2.26 Å long) and −0.13 Å for Se–S (2.33 Å long).", "With a least direct gap of only 1.82 eV in r²SCAN+rVV10, the Raman strengths are rough, and in our test a gap of 1.2 eV gave ZnO the wrong strongest line. They grow fast as a gap narrows, so any error in the gap shows in them, and a laser of 2.33 eV that is near the real gap, or above it, gives other strengths, by resonance.", "Its harmonic spectrum, by frozen waves, has a mode of 32i cm⁻¹ at the zone-boundary point q = (1, 0, 0) ≡ (0, 1, 0), so the crystal may distort at 0 K, and all of this is for the undistorted structure."]}, "run_times": {"this_property": ["r²SCAN+rVV10 finite-difference Γ-point phonons with their ground state (4 atoms, 150 k-points): 40 s on 16 vCPUs (AMD EPYC).", "r²SCAN DFPT permittivity and Born charges with their ground state (4 atoms, 150 k-points, further k-points of its own for the field's response): 18 s on 16 vCPUs (AMD EPYC).", "r²SCAN DFPT Raman tensors and χ⁽²⁾ with their ground state (4 atoms, 5×5×5 k-mesh, 8×8×8 k-mesh for the density and further k-points of its own for the field's response): 79 s on 16 vCPUs (AMD EPYC).", "Together these used 37 vCPU-minutes."]}}